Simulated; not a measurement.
{"formula": "Y5Ir2Ag", "space_group": "I4/mcm", "property": "electric field gradients and quadrupole couplings", "method": {"name": "r²SCAN", "program": "dft", "known_error": "These runs use's own PAW data, which differ from the ground state's."}, "notes": ["The gradients are for atoms at rest. Vzz is the tensor's principal value of largest size. A coupling is the size of eQVzz/h, for the isotope's tabulated quadrupole moment Q (Stone, IAEA, INDC(NDS)-0833, 2021). A site's number counts its element's sites in the structure's order.", "Spin–orbit coupling is left out, which can move the gradients at and beside Ir. In our tests it moved some heavy elements' by next to nothing, and Bi's in Bi₂Se₃ by over half."], "caution": "Some of these results are doubtful; see the notes after them.", "values": {"sites": {"Y1": {"Vzz_1e21_V_per_m2": 7.36, "asymmetry": 0.0}, "Y2": {"Vzz_1e21_V_per_m2": 0.29, "asymmetry": 0.99}, "Ir": {"Vzz_1e21_V_per_m2": -13.2, "asymmetry": 0.51, "Vzz_axis": "at right angles to c (towards a neighbouring Ir)", "isotope": "191Ir", "quadrupole_coupling_size_MHz": 260, "highest_NQR_line_MHz": 136}, "Ag": {"Vzz_1e21_V_per_m2": -1.42, "asymmetry": 0.0}}}, "structure": {"cell": {"a": 7.692, "c": 13.513}, "sites": [["Y", "4c", 0, 0, 0], ["Y", "16l", 0.1601, 0.6601, 0.1353], ["Ir", "8h", 0.3597, 0.8597, 0], ["Ag", "4a", 0, 0, 0.25]], "relaxed_in": "r²SCAN", "starting_structure": "a calculated one from the Alexandria database"}, "ground_state": {"method": "r²SCAN", "program": "dft", "energy_above_hull_meV_per_atom": 4, "magnetic_order": "none"}, "notes_on_the_results": {"notes": ["By Löwdin's projections in the DFT code, Ir's d orbitals hold 8.17 electrons, and dxy + dx²−y² − (dxz + dyz)/2 − dz² is +0.02, with z along the axis of Vzz. These counts move charge from anions to cations, so they compare only between sites with like neighbours, and to about 0.03 electron. A positive imbalance makes Vzz more positive, but uneven p orbitals, which aren't counted, often outweigh it.", "The gradient at Ir is less sure than the known error says.", "At Y1, Y2 and Ag, a coarser mesh of k-points may change the gradient by up to a quarter, or by 0.04 × 10²¹ V/m² where it is small.", "Where the asymmetry is near 1, Vzz's sign and axis say little."]}, "run_times": {"this_property": ["r²SCAN single point with electric field gradients (16 atoms, 600 k-points): 2.9 min on 4 vCPUs (Intel Xeon).", "r²SCAN single point with electric field gradients on a coarser k-mesh as a check (16 atoms, 245 k-points): 2.3 min on 4 vCPUs (Intel Xeon).", "r²SCAN single point (16 atoms, 245 k-points): 46 s on 4 vCPUs (AMD EPYC).", "Together these used 24 vCPU-minutes."]}}